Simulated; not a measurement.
{"formula": "Ca2Pd2Ga", "space_group": "C2/c", "property": "orbital make-up of the electronic states", "method": {"name": "r²SCAN, with Löwdin's projections of the states", "program": "our DFT code", "known_error": "In our tests on 61 crystals, our DFT code and VASP agreed within 0.05 eV on a centre and 1 point on a share nine times in ten, but another choice of orbitals often changes a share by 10 to 60% of itself, and typically moves a centre by 0.1 eV, or by 0.3 for an early metal's d and 0.7 for a metal's p."}, "notes": ["Our DFT code projects the states on free atoms' orbitals, made orthogonal by Löwdin's method, and our own script averages over energy, so counts and shares are approximate.", "A shell's centre is the mean energy of the middle 80% of its filled states, over all its element's atoms, and its marks are the means around their 10% and 90% points. Its count includes its share of the bonds, so a formally empty shell has one too.", "Energies are from the Fermi level, and states are counted down to −12 eV, or −17 for Ga 4s and Ga 4p. A shell may have gaps between its marks, so its centre is a mean and needn't be a level. Weight in a distant band can pull a mark far out, and the centre too.", "Densities of states are of both spins, and are converged to about 5%, except beside narrow peaks and in dips. Those at the Fermi level are averaged over about 0.1 eV, so beside a steep edge they take in its tail.", "The rest of the states lies in shells that aren't named, such as most elements' outer s, or in no orbital, as between the atoms. Most metals' empty p shells aren't projected on, so their neighbours' counts and shares take in part of that weight.", "The empty d shell of Ca is projected on for the shares, and not for the counts.", "The d shell of Ca is wide enough to take in part of the neighbours' states, so its weight at the Fermi level can be too high."], "values": {"filled_shells": {"Pd 4d": {"electrons_per_atom": 9.5, "centre_eV": -3.18, "lower_mark_eV": -4.2, "upper_mark_eV": -2.1}, "Ga 4s": {"electrons_per_atom": 1.5, "centre_eV": -6.22, "lower_mark_eV": -7.6, "upper_mark_eV": -1.3}, "Ga 4p": {"electrons_per_atom": 2.7, "centre_eV": -2.33, "lower_mark_eV": -4.4, "upper_mark_eV": -0.3}}, "states_at_the_fermi_level_per_eV_per_atom": 0.23, "mean_states_per_eV_per_atom_in_ranges_from_the_fermi_level": {"−1.5 to 0 eV": 0.39, "−0.3 to 0 eV": 0.4, "0 to 0.3 eV": 0.24, "0 to 1.5 eV": 0.49}, "shares_at_the_fermi_level_percent": {"Ga 4p": 37, "Ca 3d": 24, "Pd 4d": 13, "Ga 4s": 2, "the rest": 23}, "states_at_the_fermi_level_per_eV_per_atom_of_its_element": {"Ca 3d": 0.14, "Pd 4d": 0.078, "Ga 4s": 0.025, "Ga 4p": 0.43}}, "structure": {"cell": {"a": 9.876, "b": 5.683, "c": 7.803, "beta": 103.09}, "sites": [["Ca", "8f", 0.1499, 0.136, 0.1497], ["Pd", "8f", 0.1278, 0.3679, 0.5026], ["Ga", "4e", 0, 0.6336, 0.25]], "relaxed_in": "r²SCAN", "starting_structure": "a calculated one from the Materials Project"}, "ground_state": {"method": "r²SCAN", "program": "our DFT code", "energy_above_hull_meV_per_atom": 0, "magnetic_order": "none"}, "notes_on_the_results": {"notes": ["Within 1.5 eV of the Fermi level the density of states, per eV and atom and averaged over about 0.1 eV, is highest (0.69) at +1.15 eV. Within 1.5 eV of the Fermi level it is lowest (0.20) at +0.05 eV."]}, "run_times": {"this_property": ["Our DFT code, r²SCAN single point with density of states, 2 runs (10 atoms, 320 k-points, 1,764-point k-mesh for the density of states): 28 to 35 s each on 16 vCPUs (AMD EPYC).", "Of these, the runs added for the analysis of the shells used 7.5 vCPU-minutes.", "Of these, the runs added for the analysis of the Fermi level used 9.3 vCPU-minutes."]}}